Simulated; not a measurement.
{"material": "amorphous SiO₂/largely crystalline HfO₂ with an oxide layer of 75% Sc and 25% Al", "family": "dipole layers between amorphous silica and largely crystalline hafnia", "design": {"dopant": "Sc", "codopant": "Al", "share": 25}, "added_cations_1e14_per_cm2": {"Al": 1.81, "Sc": 5.44}, "method": "Learned potentials made this structure. NEP89 quenched the two films, and PET-MAD relaxed them, and then, with every mass set to 25 u, melted the middle of the stack at 5000 K, held it at 3200 K for 4.5 ps, cooled it to 1400 K in 9 ps and then to 100 K, and relaxed it. r²SCAN at 500 eV (PAW, Γ point, dipole correction) then relaxed it for up to 12 steps, towards 0.12 eV/Å. Atoms tagged 0 stayed where the potentials put them, and those tagged 2 moved as one body. The undoped stacks' and crystalline oxides' values were calculated beforehand in the DFT code, with the same PAW files. A threshold shift is the vacuum step of a blank, which is the same stack with a layer of HfO₂, less this stack's.", "check_against_measurements": "This method missed its check: for six elements, differences between mean shifts were 0.32 V off, where 0.25 was allowed and predicting no change gives 0.44. That supports a large change's direction, and not its size. The other quantities are unchecked. Measured with Al alone, in other stacks: +40 mV for each 10¹⁴/cm² (Suarez-Segovia et al., IEEE Electron Device Letters), and +0.12 V for 0.56 nm of its oxide (Zheng et al., IEEE Transactions on Electron Devices, 2022). Measured with Sc alone, in other stacks: −0.05 V for a whole film of its oxide, with fixed charge taken out (Adachi et al., ECS Transactions 11(4), 157, 2007).", "limits": "There is no silicon channel, gate metal or fixed charge, and the layer was put at the interface by hand. The potentials have no explicit long-range electrostatics. PET-MAD's energies favour large dipoles more than r²SCAN's do, so it probably exaggerates differences between layers. The slab's free faces can set its gap. The melt's height is fixed by an assumed volume for each oxide, which the added thickness mostly repeats.", "note": "This is one small glass. Its step scatters from glass to glass by 0.6 to 1.2 V, depending on the layer, so only the mean of many is a prediction. A state's shares are as the DFT code divides it among the atoms, and another division would give other shares.", "zero_of_the_shifts": "The blank only adds HfO₂ to HfO₂, which should shift nothing, yet its vacuum step lies 0.26 ± 0.05 V from that of the stack with no layer, for an unknown cause. So the zero of these shifts is unsure by about that much, and those from the blank were mostly more negative than the measured ones. This layer's mean shift is negative from the blank and positive from the stack with no layer, so the calculation doesn't show which way it moves a threshold.", "threshold_shift_of_all_cells_V": {"mean": -0.063, "standard_error": 0.067, "cells": 127, "mean_from_the_stack_with_no_layer": 0.198}, "r2SCAN": {"vacuum_step_hafnia_less_silica_eV": -2.225, "slab_gap_eV": 3.876, "highest_filled_state_shares": {"Si": 0.04, "O": 0.95, "Hf": 0.0, "Sc": 0.01, "Al": 0.0}, "lowest_empty_state_shares": {"Si": 0.0, "O": 0.38, "Hf": 0.6, "Sc": 0.01, "Al": 0.0}, "threshold_shift_V": 0.25, "largest_force_left_eV_per_angstrom": 0.09, "dopants": {"Al": {"effective_coordination_number": 4.42, "oxygen_bond_angstrom": 1.824, "share_of_its_oxygens_on_Si": 0.33, "share_of_its_oxygens_on_Hf": 0.67}, "Sc": {"effective_coordination_number": 4.33, "oxygen_bond_angstrom": 2.05, "share_of_its_oxygens_on_Si": 0.62, "share_of_its_oxygens_on_Hf": 0.38}}, "Si_O_Si_bridges": 38, "oxygens_on_one_Si": 20, "O_O_bonds": 0}, "structure_from_the_learned_potentials": {"cell_angstrom": [10.5, 10.5, 29.0], "elements": "Si Si O O O Si O Si Si O O Si O O Si O O O O O O Si O O Si Si Si Si O O O Si O O O O Si O Si O O O O O Si O O O Si O O Si O Si O O Si O O O Si O Si O O O O O Si O Si O O O O Hf O Hf O Hf O O Hf O Hf Hf O O Hf O O O Hf O Hf O Hf O O O Hf O Hf O Hf Hf O Hf O O O O O O O O O O O O Hf O O O O Hf Hf O O Hf O O O Hf Hf Hf O Hf O O Hf O O O Sc O Al Sc Sc Al Sc O O O O O O O O O Sc O Sc O", "tags": "01101100010001111011011010111101100111011111110010010011101000001100010021211111222212222112121221111122111221211121212122121212122221222111221111111111111111111111", "positions_angstrom": [[5.265, 9.789, 6.369], [7.563, 5.759, 9.455], [1.378, 1.503, 12.845], [4.364, 3.748, 6.774], [8.585, 5.064, 10.516], [2.631, 2.134, 13.665], [2.082, 4.79, 7.425], [4.171, 7.804, 8.383], [0.012, 1.104, 7.096], [3.044, 9.381, 12.086], [4.382, 6.175, 8.102], [0.307, 8.926, 6.105], [2.952, 1.602, 7.579], [0.44, 1.628, 17.077], [10.141, 9.276, 10.695], [5.551, 10.368, 11.865], [7.846, 7.817, 12.795], [5.263, 8.869, 7.747], [9.891, 2.608, 10.675], [4.2, 2.108, 13.27], [6.665, 4.502, 8.895], [0.834, 7.285, 15.606], [1.811, 2.928, 9.321], [0.81, 10.486, 6.208], [8.716, 1.472, 10.579], [8.231, 9.89, 6.341], [1.499, 4.231, 15.236], [6.624, 7.045, 12.056], [2.565, 1.316, 15.118], [8.264, 1.481, 12.136], [0.596, 0.721, 8.594], [4.634, 9.294, 12.601], [2.413, 3.741, 13.98], [3.448, 6.298, 5.733], [4.139, 8.991, 5.443], [9.298, 0.05, 10.162], [2.714, 9.399, 10.482], [7.709, 2.034, 9.463], [2.056, 1.378, 8.912], [10.229, 9.444, 12.29], [9.35, 8.077, 9.949], [1.18, 9.017, 10.23], [6.733, 6.799, 10.429], [5.22, 7.808, 12.356], [9.985, 4.269, 10.478], [6.513, 5.588, 12.79], [1.498, 8.148, 5.314], [10.365, 4.466, 8.901], [10.007, 1.966, 15.801], [6.758, 9.815, 5.683], [2.825, 8.132, 7.524], [6.423, 3.052, 9.646], [8.307, 6.558, 8.194], [2.994, 7.885, 5.916], [3.768, 8.311, 9.866], [2.875, 0.424, 9.926], [7.309, 4.938, 14.024], [8.932, 0.849, 6.733], [5.695, 9.637, 17.003], [9.318, 9.075, 5.415], [3.603, 5.219, 6.994], [0.397, 2.699, 6.986], [4.455, 2.186, 7.381], [5.073, 0.924, 6.544], [6.039, 3.044, 11.189], [0.194, 4.49, 11.899], [5.297, 2.321, 8.78], [10.45, 8.149, 7.523], [1.056, 3.74, 8.094], [2.222, 3.8, 16.588], [9.045, 8.014, 8.352], [8.076, 9.159, 7.774], [2.074, 5.655, 23.627], [2.129, 8.294, 15.902], [9.069, 5.655, 23.623], [4.159, 8.943, 15.97], [6.147, 4.383, 15.121], [3.84, 6.072, 19.522], [1.891, 6.976, 19.274], [7.564, 0.582, 19.593], [9.062, 2.845, 23.683], [2.068, 0.404, 23.633], [0.32, 1.696, 23.261], [0.324, 0.443, 21.677], [8.856, 3.354, 18.23], [9.076, 9.534, 22.163], [9.074, 0.406, 23.635], [0.32, 3.169, 21.875], [3.821, 6.944, 23.259], [7.058, 2.242, 18.585], [5.62, 7.171, 19.885], [5.571, 8.094, 23.686], [7.386, 6.059, 19.604], [5.567, 0.404, 23.619], [1.868, 8.554, 18.079], [7.329, 0.437, 21.677], [2.072, 4.282, 22.156], [8.942, 4.529, 20.051], [2.17, 4.66, 20.017], [4.684, 2.033, 19.634], [6.165, 6.006, 16.489], [9.166, 7.002, 19.324], [9.067, 4.28, 22.157], [7.307, 5.691, 21.677], [0.36, 5.6, 19.488], [2.455, 1.886, 17.087], [2.067, 1.606, 19.13], [5.564, 4.284, 22.16], [2.074, 2.847, 23.684], [7.266, 4.736, 17.96], [2.071, 8.097, 23.685], [8.217, 8.862, 15.687], [2.062, 9.653, 19.997], [7.984, 10.205, 17.896], [7.326, 8.415, 21.874], [9.332, 1.838, 19.51], [5.567, 5.652, 23.638], [9.102, 9.817, 20.119], [3.809, 0.435, 21.672], [10.423, 4.492, 17.929], [5.572, 9.526, 22.156], [5.564, 2.845, 23.684], [0.218, 7.32, 17.113], [3.822, 8.411, 21.866], [4.513, 2.395, 16.942], [3.816, 1.695, 23.253], [5.46, 3.385, 18.474], [3.818, 3.159, 21.858], [5.523, 4.622, 20.076], [7.321, 6.944, 23.261], [0.324, 8.415, 21.864], [0.326, 5.692, 21.672], [7.314, 3.165, 21.864], [0.338, 0.53, 19.542], [0.324, 6.948, 23.255], [2.073, 9.533, 22.158], [3.826, 5.688, 21.675], [3.734, 0.387, 19.547], [3.949, 7.96, 18.185], [10.396, 7.976, 14.493], [7.317, 1.698, 23.255], [9.076, 8.095, 23.687], [4.66, 5.265, 17.763], [8.57, 2.298, 16.445], [9.91, 2.898, 12.856], [0.128, 3.302, 15.003], [8.586, 7.768, 14.365], [9.008, 8.441, 17.789], [0.721, 10.19, 13.681], [5.658, 8.483, 18.55], [5.094, 2.605, 15.053], [1.231, 5.806, 15.136], [7.87, 6.176, 15.023], [7.0, 7.389, 17.846], [8.339, 3.821, 13.617], [0.21, 9.661, 18.095], [4.438, 9.61, 14.187], [9.897, 0.805, 14.687], [3.103, 10.311, 17.536], [5.664, 9.882, 19.772], [6.211, 1.565, 12.479], [6.442, 1.327, 14.646], [7.311, 0.074, 16.037], [4.972, 7.207, 15.614]]}, "structure_after_r2SCAN": {"cell_angstrom": [10.5, 10.5, 29.0], "elements": "Si Si O O O Si O Si Si O O Si O O Si O O O O O O Si O O Si Si Si Si O O O Si O O O O Si O Si O O O O O Si O O O Si O O Si O Si O O Si O O O Si O Si O O O O O Si O Si O O O O Hf O Hf O Hf O O Hf O Hf Hf O O Hf O O O Hf O Hf O Hf O O O Hf O Hf O Hf Hf O Hf O O O O O O O O O O O O Hf O O O O Hf Hf O O Hf O O O Hf Hf Hf O Hf O O Hf O O O Sc O Al Sc Sc Al Sc O O O O O O O O O Sc O Sc O", "tags": "01101100010001111011011010111101100111011111110010010011101000001100010021211111222212222112121221111122111221211121212122121212122221222111221111111111111111111111", "positions_angstrom": [[5.265, 9.789, 6.369], [7.56, 5.761, 9.446], [1.342, 1.497, 12.837], [4.364, 3.748, 6.774], [8.583, 5.078, 10.512], [2.612, 2.114, 13.637], [2.082, 4.79, 7.425], [4.171, 7.804, 8.383], [0.012, 1.104, 7.096], [3.058, 9.392, 12.09], [4.382, 6.175, 8.102], [0.307, 8.926, 6.105], [2.952, 1.602, 7.579], [0.421, 1.636, 17.044], [10.137, 9.277, 10.695], [5.566, 10.364, 11.843], [7.837, 7.829, 12.777], [5.263, 8.869, 7.747], [9.869, 2.621, 10.668], [4.18, 2.084, 13.242], [6.665, 4.502, 8.895], [0.835, 7.284, 15.584], [1.808, 2.926, 9.322], [0.81, 10.486, 6.208], [8.71, 1.471, 10.564], [8.231, 9.89, 6.341], [1.484, 4.226, 15.209], [6.619, 7.05, 12.034], [2.548, 1.29, 15.093], [8.264, 1.473, 12.123], [0.596, 0.721, 8.594], [4.649, 9.296, 12.586], [2.405, 3.718, 13.968], [3.448, 6.298, 5.733], [4.139, 8.991, 5.443], [9.311, 0.058, 10.157], [2.715, 9.4, 10.486], [7.703, 2.034, 9.455], [2.056, 1.378, 8.912], [10.198, 9.444, 12.294], [9.351, 8.078, 9.948], [1.18, 9.013, 10.258], [6.725, 6.806, 10.411], [5.215, 7.804, 12.347], [9.978, 4.278, 10.471], [6.518, 5.595, 12.77], [1.498, 8.148, 5.314], [10.365, 4.466, 8.901], [9.973, 1.987, 15.784], [6.758, 9.815, 5.683], [2.825, 8.132, 7.524], [6.422, 3.054, 9.639], [8.307, 6.558, 8.194], [2.994, 7.885, 5.916], [3.764, 8.315, 9.864], [2.866, 0.427, 9.936], [7.287, 4.945, 14.018], [8.932, 0.849, 6.733], [5.68, 9.654, 17.003], [9.318, 9.075, 5.415], [3.603, 5.219, 6.994], [0.397, 2.699, 6.986], [4.455, 2.186, 7.381], [5.073, 0.924, 6.544], [6.05, 3.049, 11.188], [0.181, 4.486, 11.9], [5.297, 2.321, 8.78], [10.45, 8.149, 7.523], [1.056, 3.74, 8.094], [2.202, 3.787, 16.56], [9.045, 8.014, 8.352], [8.076, 9.159, 7.774], [2.066, 5.678, 23.621], [2.129, 8.291, 15.876], [9.061, 5.678, 23.617], [4.148, 8.972, 15.95], [6.11, 4.409, 15.105], [3.832, 6.104, 19.508], [1.869, 6.985, 19.258], [7.562, 0.587, 19.578], [9.054, 2.868, 23.677], [2.06, 0.427, 23.627], [0.312, 1.719, 23.255], [0.316, 0.466, 21.671], [8.837, 3.366, 18.23], [9.068, 9.557, 22.157], [9.066, 0.429, 23.628], [0.312, 3.192, 21.868], [3.813, 6.967, 23.253], [7.037, 2.259, 18.61], [5.612, 7.19, 19.883], [5.563, 8.117, 23.68], [7.371, 6.072, 19.593], [5.559, 0.427, 23.613], [1.855, 8.56, 18.062], [7.321, 0.46, 21.671], [2.064, 4.305, 22.15], [8.932, 4.544, 20.047], [2.157, 4.675, 20.012], [4.625, 2.062, 19.612], [6.154, 6.02, 16.48], [9.153, 7.01, 19.3], [9.059, 4.303, 22.151], [7.299, 5.714, 21.671], [0.35, 5.603, 19.474], [2.435, 1.877, 17.066], [2.052, 1.596, 19.106], [5.556, 4.307, 22.154], [2.066, 2.87, 23.678], [7.254, 4.754, 17.949], [2.063, 8.12, 23.679], [8.202, 8.864, 15.672], [2.048, 9.663, 19.991], [7.987, 10.221, 17.88], [7.318, 8.438, 21.868], [9.324, 1.844, 19.496], [5.559, 5.675, 23.632], [9.094, 9.833, 20.117], [3.801, 0.458, 21.666], [10.413, 4.489, 17.925], [5.564, 9.549, 22.15], [5.556, 2.868, 23.678], [0.217, 7.321, 17.091], [3.814, 8.434, 21.86], [4.489, 2.427, 16.918], [3.808, 1.718, 23.247], [5.437, 3.395, 18.466], [3.81, 3.182, 21.852], [5.522, 4.63, 20.072], [7.313, 6.967, 23.255], [0.316, 8.438, 21.858], [0.318, 5.715, 21.666], [7.306, 3.188, 21.858], [0.325, 0.534, 19.532], [0.316, 6.971, 23.249], [2.065, 9.556, 22.152], [3.818, 5.711, 21.669], [3.722, 0.392, 19.542], [3.931, 7.981, 18.201], [10.385, 7.98, 14.487], [7.309, 1.721, 23.249], [9.068, 8.117, 23.68], [4.652, 5.288, 17.766], [8.546, 2.325, 16.444], [9.872, 2.895, 12.838], [0.103, 3.312, 14.979], [8.575, 7.776, 14.343], [8.995, 8.442, 17.759], [0.679, 10.202, 13.678], [5.641, 8.497, 18.535], [5.049, 2.629, 15.027], [1.23, 5.804, 15.108], [7.857, 6.188, 15.009], [6.98, 7.411, 17.841], [8.299, 3.807, 13.632], [0.198, 9.664, 18.09], [4.489, 9.616, 14.177], [9.849, 0.822, 14.678], [3.088, 10.311, 17.515], [5.658, 9.894, 19.757], [6.214, 1.564, 12.472], [6.413, 1.353, 14.654], [7.295, 0.084, 16.021], [4.956, 7.233, 15.642]]}, "run_times": ["melt and quench of 2 cells with the learned potential PET-MAD, 64 runs (164 atoms): 2,057 to 5,938 s each on 4 vCPUs (AMD EPYC, Intel Xeon).", "r²SCAN relaxation, 128 runs (164 atoms): 103 to 852 s each on 16 vCPUs (AMD EPYC, Intel Xeon).", "HSE06 single point, 4 runs (164 atoms): 403 to 654 s each on 16 vCPUs (AMD EPYC)."]}